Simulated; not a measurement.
{"formula": "Ca2LaTaO6", "space_group": "R-3", "property": "band gap under pressure", "method": {"name": "r²SCAN, from cells of slightly less and more volume with the shape and atoms relaxed, at 0 K", "program": "dft", "known_error": "In our tests of r²SCAN on nine mostly stiff crystals without moments, the gap's dE/d ln V was on average 1.0 eV from the measured one and its dE/dP 7 meV per GPa, though a soft crystal's error per GPa can be many times that."}, "notes": ["The slopes leave out spin–orbit coupling, which can change them.", "The remaining notes are on the crystal's structure and ground state.", "In a wide-gap oxide of Ti, V, Nb, Ta, Mo or W, the gap in r²SCAN is typically 0 to 15% below the measured edge of absorption, by our tests."], "caution": "Some of these results are doubtful; see the notes after them.", "values": {"gap_slope_with_pressure_meV_per_GPa": 4.7, "gap_slope_with_log_volume_eV": -0.62, "least_direct_gap_slope_with_log_volume_eV": -0.68, "hydrostatic_bulk_modulus_GPa": 132}, "structure": {"cell": {"a": 5.926, "c": 14.256}, "sites": [["Ca", "6c", 0, 0, 0.2792], ["La", "3a", 0, 0, 0], ["Ta", "3b", 0, 0, 0.5], ["O", "18f", 0.0226, 0.2814, 0.584]], "relaxed_in": "r²SCAN", "starting_structure": "a calculated one from the Alexandria database"}, "ground_state": {"method": "r²SCAN", "program": "dft", "energy_above_hull_meV_per_atom": 89, "band_gap_eV": 4.31, "band_gap_with_spin_orbit_eV": 4.29, "magnetic_order": "none"}, "notes_on_the_results": {"notes": ["With 2% less and more volume (steps of 0.02 in ln V), and the shape and atoms relaxed, the pressure changes by +2.75 and −2.54 GPa, which is a bulk modulus of 132 GPa. Each 1% of volume changes a by 0.27% and c by 0.46%.", "The r²SCAN gap changes by +12 meV when squeezed and by −13 meV when stretched, so dE/d ln V is −0.62 eV and dE/dP is 4.7 meV per GPa.", "The least direct gap changes by +14 meV when squeezed and by −13 meV when stretched, so its dE/d ln V is −0.68 eV and its dE/dP is 5.2 meV per GPa.", "A slope of under 1 eV in the volume is within the method's error, so even its sign is unsure.", "The remaining notes are on the crystal's structure and ground state.", "The crystal lies 89 meV per atom above another structure of this formula, one from the Materials Project in space group Pc."]}, "run_times": {"this_property": ["r²SCAN relaxation in a fixed cell, 5 runs (10 atoms, 7×7×7 k-mesh): from 6 s (4 steps) to 16 s (2 steps) on 16 vCPUs, summing to 56 s.", "r²SCAN single point with band energies, 3 runs (10 atoms, 4×4×4 k-mesh, bands at 44 k-points): 14 s each on 4 vCPUs (Intel Xeon), summing to 42 s.", "Together these used 18 vCPU-minutes."]}}